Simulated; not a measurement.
{"formula": "BaYAgTeSe2", "space_group": "Cmcm", "property": "band gap", "method": {"name": "HSE06, without phonons or spin–orbit coupling, but for the values that name the coupling", "program": "dft", "known_error": "In our tests on 80 compounds of Cu or Ag, HSE06 missed the measured gap by 0.35 eV on average, and was usually too narrow."}, "notes": ["The change that spin–orbit coupling makes to the gap is from HSE06 made self-consistent with it.", "Coordinates of k are in the reciprocal axes of the conventional cell."], "structure": {"cell": {"a": 4.293, "b": 14.589, "c": 11.178}, "sites": [["Ag", "4c", 0, 0.4723, 0.25], ["Ba", "4c", 0, 0.772, 0.25], ["Y", "4a", 0, 0, 0], ["Te", "4c", 0, 0.0909, 0.25], ["Se", "8f", 0, 0.3703, 0.0561]], "relaxed_in": "r²SCAN+rVV10", "starting_structure": "a calculated one from the Open Quantum Materials Database"}, "values": {"band_gap_eV": 1.68, "gap_type": "indirect", "valence_top_at": "Γ", "conduction_bottom_at": "zone-boundary point k = (0, 1, 0)", "least_direct_gap_eV": 1.84, "least_direct_gap_at": "zone-boundary point k = (0, 1, 0)", "band_gap_with_spin_orbit_eV": 1.53, "least_direct_gap_with_spin_orbit_eV": 1.67}, "ground_state": {"method": "r²SCAN+rVV10", "program": "dft", "energy_above_hull_meV_per_atom": 68, "band_gap_eV": 1.28, "band_gap_with_spin_orbit_eV": 1.15, "magnetic_order": "none"}, "run_times": {"this_property": ["HSE06 single point with band energies (12 atoms, 81 k-points, bands at 4 k-points): 44 s on 16 vCPUs (AMD EPYC).", "HSE06 single point (12 atoms, 12 k-points): 12 s on 16 vCPUs (AMD EPYC).", "HSE06+SOC single point (12 atoms, 12 k-points): 69 s on 16 vCPUs (AMD EPYC).", "Together these used 33 vCPU-minutes."]}}